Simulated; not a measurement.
{"material": "amorphous SiO₂/largely crystalline HfO₂ with an oxide layer of 75% La and 25% Sn", "family": "dipole layers between amorphous silica and largely crystalline hafnia", "design": {"dopant": "Sn", "codopant": "La", "share": 75}, "added_cations_1e14_per_cm2": {"La": 5.44, "Sn": 1.81}, "method": "Learned potentials made this structure. NEP89 quenched the two films, and PET-MAD relaxed them, and then, with every mass set to 25 u, melted the middle of the stack at 5000 K, held it at 3200 K for 4.5 ps, cooled it to 1400 K in 9 ps and then to 100 K, and relaxed it. r²SCAN at 500 eV (PAW, Γ point, dipole correction) then relaxed it for up to 12 steps, towards 0.12 eV/Å. Atoms tagged 0 stayed where the potentials put them, and those tagged 2 moved as one body. The undoped stacks' and crystalline oxides' values were calculated beforehand in the DFT code, with the same PAW files. A threshold shift is the vacuum step of a blank, which is the same stack with a layer of HfO₂, less this stack's.", "check_against_measurements": "This method missed its check: for six elements, differences between mean shifts were 0.32 V off, where 0.25 was allowed and predicting no change gives 0.44. That supports a large change's direction, and not its size. The other quantities are unchecked. No measured shift was compared for Sn.", "limits": "There is no silicon channel, gate metal or fixed charge, and the layer was put at the interface by hand. The potentials have no explicit long-range electrostatics. PET-MAD's energies favour large dipoles more than r²SCAN's do, so it probably exaggerates differences between layers. The slab's free faces can set its gap. The melt's height is fixed by an assumed volume for each oxide, which the added thickness mostly repeats.", "note": "This is one small glass. Its step scatters from glass to glass by 0.6 to 1.2 V, depending on the layer, so only the mean of many is a prediction. A state's shares are as the DFT code divides it among the atoms, and another division would give other shares.", "zero_of_the_shifts": "The blank only adds HfO₂ to HfO₂, which should shift nothing, yet its vacuum step lies 0.26 ± 0.05 V from that of the stack with no layer, for an unknown cause. So the zero of these shifts is unsure by about that much, and those from the blank were mostly more negative than the measured ones.", "threshold_shift_of_all_cells_V": {"mean": -0.511, "standard_error": 0.065, "cells": 123, "mean_from_the_stack_with_no_layer": -0.237}, "r2SCAN": {"vacuum_step_hafnia_less_silica_eV": -0.024, "slab_gap_eV": 3.449, "highest_filled_state_shares": {"O": 0.95, "Si": 0.0, "Hf": 0.04, "Sn": 0.0, "La": 0.0}, "lowest_empty_state_shares": {"O": 0.63, "Si": 0.08, "Hf": 0.01, "Sn": 0.2, "La": 0.07}, "threshold_shift_V": -1.345, "largest_force_left_eV_per_angstrom": 0.5, "dopants": {"La": {"effective_coordination_number": 4.81, "oxygen_bond_angstrom": 2.402, "share_of_its_oxygens_on_Si": 0.33, "share_of_its_oxygens_on_Hf": 0.52}, "Sn": {"effective_coordination_number": 3.92, "oxygen_bond_angstrom": 1.96, "share_of_its_oxygens_on_Si": 0.25, "share_of_its_oxygens_on_Hf": 0.12}}, "Si_O_Si_bridges": 43, "oxygens_on_one_Si": 9, "O_O_bonds": 0}, "structure_from_the_learned_potentials": {"cell_angstrom": [10.5, 10.5, 30.0], "elements": "O O Si O O O O Si Si O O Si O O O Si O O Si Si Si O O Si O O O Si O O Si Si O O O O O Si Si O O O Si Si O O Si O O Si O O O O O O O O O Si O Si Si O O O O Si Si O O Si Hf O O O Hf Hf O O O Hf O Hf O Hf Hf O O Hf Hf O O O O Hf O O O O Hf Hf O Hf Hf O O O O O O O O O Hf Hf Hf Hf O O O O O Hf O O Hf O O O O Hf O O O Hf Hf O O O Hf O O O O O Sn La La O O La O La O Sn La O O O O La O O O", "tags": "100010111010110001101101111100110011101101010001000101011110010100001000112212121111212222222122211212122112112211121222122111111112122211221221111111111111111111111", "positions_angstrom": [[3.318, 0.038, 15.055], [0.514, 7.755, 8.219], [7.578, 5.099, 6.257], [5.448, 2.96, 7.611], [1.42, 0.331, 13.304], [6.96, 9.418, 6.04], [2.442, 5.825, 14.38], [8.986, 5.85, 11.194], [3.153, 0.244, 9.732], [1.35, 4.02, 5.673], [0.474, 0.281, 18.945], [0.034, 3.964, 6.657], [2.063, 0.743, 10.812], [3.833, 9.842, 12.778], [3.249, 5.728, 5.903], [6.077, 6.374, 8.511], [7.47, 6.648, 5.683], [9.801, 6.283, 9.926], [1.284, 1.395, 12.071], [3.808, 7.034, 6.667], [7.504, 3.198, 11.335], [8.727, 4.285, 11.229], [5.039, 7.69, 5.838], [8.234, 10.23, 15.03], [1.903, 2.848, 12.396], [8.041, 0.075, 10.877], [7.471, 2.405, 9.915], [5.113, 4.899, 10.874], [6.71, 7.757, 7.944], [0.316, 5.029, 7.849], [7.877, 0.863, 9.444], [4.378, 8.931, 11.543], [4.504, 6.445, 8.041], [2.979, 3.756, 7.744], [10.185, 1.425, 11.748], [4.467, 10.004, 10.335], [1.301, 6.478, 12.191], [4.164, 3.02, 8.568], [1.323, 6.874, 13.808], [8.873, 10.348, 13.465], [4.05, 3.232, 5.42], [1.915, 6.023, 9.724], [5.555, 2.891, 6.005], [2.596, 9.851, 13.813], [9.461, 0.794, 8.851], [3.743, 1.508, 8.977], [9.966, 0.881, 7.322], [5.682, 8.182, 12.011], [0.534, 10.145, 7.009], [2.902, 4.169, 6.153], [2.411, 9.718, 8.748], [6.05, 6.006, 10.093], [6.595, 4.036, 5.493], [6.172, 4.039, 11.784], [0.008, 2.388, 7.045], [7.763, 2.091, 12.501], [10.42, 6.798, 14.498], [3.827, 5.543, 11.62], [3.141, 7.965, 11.082], [0.559, 6.25, 8.86], [9.084, 4.483, 6.091], [8.765, 0.789, 12.18], [1.488, 8.949, 7.663], [4.492, 3.829, 9.885], [8.576, 0.774, 6.511], [6.12, 1.372, 5.83], [6.996, 5.216, 7.792], [7.029, 0.372, 6.766], [2.56, 6.479, 11.145], [2.605, 8.134, 6.777], [6.599, 0.377, 8.39], [6.583, 7.89, 6.32], [1.61, 2.076, 19.305], [2.967, 9.02, 20.829], [6.467, 5.526, 24.572], [1.548, 0.278, 22.766], [4.238, 3.774, 20.492], [2.659, 9.025, 23.048], [1.553, 5.818, 17.112], [9.325, 3.776, 22.567], [5.352, 2.126, 20.133], [1.638, 5.474, 19.126], [7.014, 3.144, 15.516], [9.404, 3.713, 20.406], [4.025, 2.028, 24.536], [1.648, 9.094, 19.26], [0.072, 0.274, 24.153], [4.078, 0.278, 22.572], [9.273, 2.027, 24.527], [2.662, 2.027, 23.056], [7.909, 5.525, 23.044], [9.272, 5.53, 24.523], [6.468, 9.021, 24.572], [2.924, 2.042, 20.969], [1.216, 2.026, 24.58], [5.323, 0.272, 24.157], [4.075, 3.775, 22.572], [0.182, 9.053, 20.748], [0.171, 2.07, 20.705], [6.794, 3.773, 22.765], [4.392, 7.195, 20.433], [5.322, 7.273, 24.15], [8.181, 0.071, 18.875], [5.323, 3.774, 24.158], [7.911, 2.025, 23.049], [8.141, 5.553, 20.837], [2.885, 3.788, 19.019], [1.545, 3.776, 22.766], [3.044, 7.111, 18.935], [5.499, 8.965, 20.828], [9.322, 7.274, 22.561], [6.795, 0.274, 22.762], [0.478, 7.426, 18.861], [5.762, 7.342, 18.782], [3.176, 0.541, 16.993], [0.07, 3.775, 24.155], [6.912, 8.99, 19.344], [2.659, 5.527, 23.05], [1.214, 5.528, 24.574], [9.326, 0.279, 22.565], [8.326, 7.379, 18.89], [4.073, 7.273, 22.566], [6.468, 2.022, 24.576], [4.43, 0.265, 20.457], [5.489, 5.391, 20.415], [8.197, 2.013, 20.913], [9.485, 0.315, 20.43], [8.137, 3.817, 18.809], [5.504, 6.442, 15.197], [0.459, 3.514, 14.863], [5.635, 4.535, 17.874], [0.07, 7.275, 24.147], [8.174, 9.002, 20.953], [1.542, 7.276, 22.755], [4.025, 9.023, 24.522], [7.909, 9.024, 23.042], [7.059, 5.628, 19.002], [1.726, 1.848, 17.125], [6.793, 7.275, 22.755], [1.217, 9.022, 24.572], [9.626, 7.308, 20.48], [9.274, 9.026, 24.517], [4.023, 5.528, 24.528], [4.888, 1.503, 16.698], [6.641, 10.092, 14.629], [7.947, 5.747, 16.84], [2.202, 3.831, 14.131], [5.466, 1.67, 14.499], [6.694, 1.881, 18.194], [8.634, 0.95, 15.968], [0.151, 5.494, 20.523], [9.799, 7.111, 16.73], [8.589, 8.738, 15.535], [9.979, 2.763, 16.607], [4.01, 3.372, 14.526], [6.329, 4.872, 16.055], [6.926, 7.806, 13.837], [2.398, 9.108, 17.242], [5.535, 10.35, 18.737], [2.99, 0.426, 19.044], [8.391, 6.796, 12.234], [3.361, 7.041, 16.598], [2.072, 8.334, 14.103], [0.318, 3.67, 18.729], [2.939, 5.548, 20.931]]}, "structure_after_r2SCAN": {"cell_angstrom": [10.5, 10.5, 30.0], "elements": "O O Si O O O O Si Si O O Si O O O Si O O Si Si Si O O Si O O O Si O O Si Si O O O O O Si Si O O O Si Si O O Si O O Si O O O O O O O O O Si O Si Si O O O O Si Si O O Si Hf O O O Hf Hf O O O Hf O Hf O Hf Hf O O Hf Hf O O O O Hf O O O O Hf Hf O Hf Hf O O O O O O O O O Hf Hf Hf Hf O O O O O Hf O O Hf O O O O Hf O O O Hf Hf O O O Hf O O O O O Sn La La O O La O La O Sn La O O O O La O O O", "tags": "100010111010110001101101111100110011101101010001000101011110010100001000112212121111212222222122211212122112112211121222122111111112122211221221111111111111111111111", "positions_angstrom": [[2.51, -0.176, 15.113], [0.514, 7.755, 8.219], [7.578, 5.099, 6.257], [5.448, 2.96, 7.611], [1.137, -0.359, 12.907], [6.96, 9.418, 6.04], [2.281, 5.355, 14.536], [9.036, 5.8, 11.221], [3.06, 0.291, 9.761], [1.35, 4.02, 5.673], [-0.182, -0.514, 19.17], [0.034, 3.964, 6.657], [1.881, 0.84, 10.7], [3.714, 9.624, 13.048], [3.249, 5.728, 5.903], [6.077, 6.374, 8.511], [7.47, 6.648, 5.683], [9.81, 6.23, 9.919], [1.149, 1.075, 12.13], [3.808, 7.034, 6.667], [7.509, 3.179, 11.365], [8.763, 4.237, 11.29], [5.039, 7.69, 5.838], [8.001, 9.909, 15.129], [1.949, 2.265, 12.83], [7.989, 0.053, 10.897], [7.483, 2.401, 9.926], [5.13, 4.902, 10.861], [6.71, 7.757, 7.944], [0.316, 5.029, 7.849], [7.878, 0.855, 9.476], [4.234, 8.893, 11.663], [4.504, 6.445, 8.041], [2.979, 3.756, 7.744], [10.067, 1.336, 11.898], [4.278, 10.085, 10.561], [1.306, 6.164, 12.221], [4.164, 3.02, 8.568], [1.273, 6.449, 13.867], [8.6, 10.299, 13.585], [4.05, 3.232, 5.42], [1.92, 6.021, 9.711], [5.555, 2.891, 6.005], [2.277, 9.443, 13.802], [9.461, 0.794, 8.851], [3.743, 1.508, 8.977], [9.966, 0.881, 7.322], [5.56, 8.124, 11.976], [0.534, 10.145, 7.009], [2.902, 4.169, 6.153], [2.411, 9.718, 8.748], [6.054, 6.002, 10.074], [6.595, 4.036, 5.493], [6.193, 4.066, 11.767], [0.008, 2.388, 7.045], [7.68, 2.074, 12.53], [10.319, 6.411, 14.455], [3.848, 5.544, 11.603], [2.988, 7.939, 11.17], [0.559, 6.25, 8.86], [9.084, 4.483, 6.091], [8.615, 0.725, 12.287], [1.488, 8.949, 7.663], [4.489, 3.824, 9.885], [8.576, 0.774, 6.511], [6.12, 1.372, 5.83], [6.996, 5.216, 7.792], [7.029, 0.372, 6.766], [2.525, 6.406, 11.174], [2.605, 8.134, 6.777], [6.599, 0.377, 8.39], [6.583, 7.89, 6.32], [0.892, 1.316, 19.439], [2.27, 8.267, 21.03], [5.758, 4.763, 24.785], [0.839, -0.485, 22.979], [3.464, 2.987, 20.738], [1.95, 8.262, 23.261], [1.115, 5.03, 17.274], [8.616, 3.013, 22.781], [4.637, 1.426, 20.272], [0.92, 4.727, 19.334], [6.527, 2.409, 15.793], [8.652, 2.97, 20.592], [3.316, 1.265, 24.75], [0.986, 8.295, 19.425], [-0.637, -0.489, 24.367], [3.369, -0.485, 22.785], [8.564, 1.264, 24.741], [1.953, 1.264, 23.27], [7.2, 4.762, 23.258], [8.563, 4.767, 24.737], [5.759, 8.258, 24.786], [2.207, 1.267, 21.157], [0.507, 1.263, 24.794], [4.614, -0.491, 24.37], [3.366, 3.012, 22.786], [-0.489, 8.234, 20.912], [-0.553, 1.331, 20.849], [6.085, 3.01, 22.979], [3.632, 6.511, 20.699], [4.613, 6.51, 24.364], [7.529, -0.746, 19.09], [4.614, 3.011, 24.371], [7.202, 1.262, 23.263], [7.411, 4.8, 21.084], [2.187, 3.051, 19.21], [0.836, 3.013, 22.98], [2.297, 6.395, 19.199], [4.799, 8.246, 21.112], [8.613, 6.511, 22.774], [6.086, -0.489, 22.976], [-0.255, 6.633, 18.978], [4.938, 6.689, 19.052], [2.45, -0.227, 17.144], [-0.639, 3.012, 24.369], [6.201, 8.236, 19.62], [1.95, 4.764, 23.264], [0.505, 4.765, 24.788], [8.617, -0.484, 22.779], [7.52, 6.56, 19.068], [3.364, 6.51, 22.78], [5.758, 1.259, 24.79], [3.727, -0.443, 20.665], [4.706, 4.613, 20.539], [7.482, 1.256, 21.065], [8.834, -0.462, 20.636], [7.314, 3.182, 18.979], [5.594, 5.922, 15.009], [0.138, 3.053, 14.947], [5.119, 4.52, 17.597], [-0.639, 6.512, 24.361], [7.502, 8.22, 21.17], [0.832, 6.513, 22.969], [3.316, 8.26, 24.736], [7.2, 8.261, 23.256], [6.254, 4.931, 19.29], [1.078, 1.138, 17.365], [6.084, 6.512, 22.968], [0.507, 8.259, 24.786], [8.897, 6.527, 20.651], [8.565, 8.263, 24.731], [3.314, 4.765, 24.741], [4.245, 0.642, 16.934], [6.397, 9.77, 14.792], [8.081, 4.798, 16.394], [1.955, 3.354, 14.529], [4.81, 1.046, 14.796], [6.129, 1.041, 18.414], [8.403, 0.462, 16.242], [-0.574, 4.75, 20.736], [9.553, 6.546, 16.611], [8.413, 8.36, 15.429], [9.319, 2.549, 16.633], [3.779, 3.128, 15.091], [6.181, 4.31, 15.94], [6.765, 7.495, 13.8], [1.81, 8.313, 17.358], [4.89, 9.627, 19.023], [2.314, -0.346, 19.215], [8.39, 6.789, 12.188], [3.131, 6.059, 17.015], [2.04, 7.877, 14.117], [-0.416, 2.975, 18.927], [2.195, 4.79, 21.14]]}, "run_times": ["melt and quench of 2 cells with the learned potential PET-MAD, 64 runs (165 atoms): 2,073 to 5,273 s each on 4 vCPUs (AMD EPYC, Intel Xeon).", "r²SCAN relaxation, 128 runs (165 atoms): 131 to 2,076 s each on 16 vCPUs (AMD EPYC, Intel Xeon).", "HSE06 single point, 4 runs (165 atoms): 405 to 463 s each on 16 vCPUs (AMD EPYC)."]}